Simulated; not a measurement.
{"formula": "PtCrSbO6", "space_group": "P4_2nm", "property": "Bader charges", "method": {"name": "r²SCAN+U (U = 1 eV on Cr), with Bader's analysis of the density", "program": "our DFT code", "known_error": "In our tests on over 100 crystals, our DFT code's and VASP's mean charges of an element differed by 0.01 e in the median, and by about 0.3 e at most, in perchlorates, where our DFT code's match a calculation with all the electrons."}, "notes": ["A Bader charge is not an oxidation state: in a salt it's usually smaller, and in an alloy it also counts how the atoms share the space.", "Our own script averages the atoms' charges, and gives any maximum of the density on a bond between two like atoms of a non-metal or metalloid to those atoms.", "The values leave out spin–orbit coupling.", "The remaining notes are on the crystal's structure and ground state.", "In our tests on oxides, the gap in r²SCAN with a U missed measured ones by 0.5 eV on average, and was about as often too wide as too narrow.", "r²SCAN+U can choose the wrong magnetic order, or give one to a crystal that really has none."], "structure": {"cell": {"a": 4.579, "c": 9.303}, "sites": [["Pt", "2a", 0, 0, 0], ["Cr", "2a", 0, 0, 0.3335], ["Sb", "2a", 0, 0, 0.6657], ["O", "4c", 0.1924, 0.1924, 0.1694], ["O", "4c", 0.1917, 0.1917, 0.4995], ["O", "4c", 0.194, 0.194, 0.8314]], "relaxed_in": "r²SCAN+U (U = 1 eV on Cr)", "starting_structure": "a calculated one from the Alexandria database"}, "values": {"mean_charges_e": {"Pt": 1.73, "Cr": 1.94, "Sb": 3.08, "O": -1.13}, "mean_basin_volumes_Å3": {"Pt": 12.3, "Cr": 7.7, "Sb": 9.0, "O": 11.4}}, "ground_state": {"method": "r²SCAN+U", "program": "our DFT code", "energy_above_hull_meV_per_atom": 0, "magnetic_order": "antiferromagnetic"}, "run_times": {"this_property": ["Our DFT code, r²SCAN+U single point with Bader charges (36 atoms, 100 k-points, spin-polarised): 53 s on 16 vCPUs (AMD EPYC)."]}}